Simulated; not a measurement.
{"formula": "SrPtSn2", "space_group": "Cmcm", "property": "relaxed structure and formation energy", "method": {"name": "r²SCAN", "program": "our DFT code", "known_error": "On alloys and other crystals with few anions or none in our tests, it missed measured formation enthalpies by 0.05 eV per atom and volumes by 1.5% on average. Its competing phases and elements may have used any of our builds. Put on one zero, their energies agreed within 0.13 meV per atom in nine of ten, but about one magnetic run in fifty ended in another state."}, "notes": ["A learned potential took the relaxation's first steps, and DFT finished it. No distortion of lower symmetry was looked for, except any that an order of spins or orbitals brings, so the crystal may be unstable against one.", "The values with spin–orbit coupling rest on a further run, with no atom moved. All the others leave it out. In our tests on six compounds, our DFT code and VASP differed by 0.01 eV per atom on average in the coupling's effect on the formation energy.", "The hull is built from a list of measured and predicted phases of these elements, in the same method. Most of those were relaxed by a learned potential and then loosely by DFT, which in a few left the potential's cell as it was.", "In our tests the cohesive energies of 22 transition metals missed by 0.4 eV per atom on average, and a compound carries its elements' errors in proportion.", "The states at the Fermi level are averaged over about 0.1 eV.", "A label such as Sn1 counts that element's sites, in the structure's order.", "The formation energy is relative to fcc Sr (ferromagnetic in r²SCAN, unlike the real metal; the moments lower that metal by about 8 meV per Sr atom), fcc Pt and grey Sn.", "Our list of phases has no other structure of this formula, so none was compared.", "r²SCAN puts grey tin, the reference for Sn, about 0.1 eV per atom too far below white tin, the metal (against the real difference in Mehl et al., arXiv:2010.07168). So a metal's formation energy can be about 0.1 eV too high for each Sn atom, as our fit to measured intermetallics also finds, with a wide scatter. That changes its energy above the hull only where elemental Sn is a competing phase."], "values": {"formation_energy_eV_per_atom": -0.807, "energy_above_hull_meV_per_atom": 0, "cohesive_energy_eV_per_atom": 4.31, "band_gap_eV": 0.0, "states_at_fermi_level_per_eV_per_atom": 0.4, "unenhanced_sommerfeld_coefficient_mJ_per_K2_per_mol_of_atoms": 0.94, "density_g_per_cm3": 8.21, "volume_Å3_per_atom": 26.28, "magnetic_order": "none", "formation_energy_with_spin_orbit_eV_per_atom": -0.792, "band_gap_with_spin_orbit_eV": 0.0, "states_at_fermi_level_with_spin_orbit_per_eV_per_atom": 0.4, "dimensions_of_bonding": 3, "is_polar": false, "nearest_neighbours_Å": {"Pt–Sn": 2.63, "Sr–Sn": 3.54}, "neighbours": {"Sr": "10 Sn at 3.54 to 3.79 Å and 4 Pt at 3.55 Å", "Pt": "5 Sn (1 at 2.63, 2 at 2.69 and 2 at 2.72 Å) and 4 Sr at 3.55 Å", "Sn1": "1 Pt at 2.63 Å, 2 Sn at 2.85 Å and 6 Sr (4 at 3.54 and 2 at 3.79 Å)", "Sn2": "4 Pt (2 at 2.69 and 2 at 2.72 Å), 4 Sn at 3.30 Å and 4 Sr (2 at 3.55 and 2 at 3.58 Å) [distorted cuboctahedron]"}, "lowest_mixture_of_other_formulas": [{"formula": "Sr6Pt11Sn12", "space_group": "Ibam", "share_of_atoms": 0.659, "formation_energy_eV_per_atom": -0.857, "structure_is_from": "the Materials Project"}, {"formula": "SrSn2", "space_group": "P6_3mc", "share_of_atoms": 0.341, "formation_energy_eV_per_atom": -0.604, "structure_is_by_analogy": true}], "energy_above_that_mixture_meV_per_atom": -36}, "structure": {"cell": {"a": 4.701, "b": 19.365, "c": 4.62}, "sites": [["Sr", "4c", 0, 0.1105, 0.25], ["Pt", "4c", 0, 0.3208, 0.25], ["Sn", "4c", 0, 0.4567, 0.25], ["Sn", "4c", 0, 0.7502, 0.25]], "relaxed_in": "r²SCAN", "before_relaxation": {"source": "a calculated one from the Open Quantum Materials Database", "space_group": "Cmcm", "cell": {"a": 4.674, "b": 19.571, "c": 4.638}, "sites": [["Sr", "4c", 0, 0.1111, 0.25], ["Pt", "4c", 0, 0.3223, 0.25], ["Sn", "4c", 0, 0.4573, 0.25], ["Sn", "4c", 0, 0.7499, 0.25]]}}, "notes_on_the_results": {"notes": ["The relaxed crystal is itself among the listed phases, one built by analogy with a form of SrNiSn₂.", "No lower state came from starting with parallel or opposed spins."]}, "run_times": {"relaxation_and_ground_state": ["The learned potential PET-MAD, first guess at the structure, which DFT may not use (8 atoms): 13 s on 4 vCPUs (AMD EPYC).", "Our DFT code, r²SCAN single point, 8 runs (8 atoms): from 9 s (168 k-points, light settings) to 26 s (448 k-points) on 4 vCPUs (AMD EPYC), summing to 2.1 min.", "Our DFT code, r²SCAN single point, 4 runs (16 atoms, spin-polarised, light settings): from 11 s (80 k-points) to 15 s (98 k-points) on 16 vCPUs (AMD EPYC), summing to 50 s.", "Our DFT code, r²SCAN relaxation (8 atoms, 216 k-points, 6 steps): 13 s on 16 vCPUs (AMD EPYC).", "Our DFT code, r²SCAN single point with band energies (8 atoms, 200 k-points, bands at 200 k-points): 10 s on 16 vCPUs (AMD EPYC).", "Our DFT code, r²SCAN single point with density of states (8 atoms, 100 k-points, 800-point k-mesh for the density of states): 13 s on 16 vCPUs (AMD EPYC).", "Our DFT code, r²SCAN+SOC single point with density of states (8 atoms, 100 k-points, 800-point k-mesh for the density of states): 24 s on 16 vCPUs (AMD EPYC).", "Together these used 38 vCPU-minutes."]}}